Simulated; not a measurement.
{"formula": "BaSbF", "space_group": "P2_1/m", "property": "electric field gradients and quadrupole couplings", "method": {"name": "r²SCAN+rVV10", "program": "our DFT code", "known_error": "In our tests on 74 crystals, 83 quadrupole couplings of various elements lay typically 10% from the measured ones, and within 25% four times in five, though small ones can be far off."}, "notes": ["The gradients are for atoms at rest. Vzz is the tensor's principal value of largest size. A coupling is the size of eQVzz/h, for the isotope's tabulated quadrupole moment Q (Stone, IAEA, INDC(NDS)-0833, 2021).", "Spin–orbit coupling is left out, which can move the gradients at and beside Sb. In our tests it moved some heavy elements' by next to nothing, and Bi's in Bi₂Se₃ by over half."], "caution": "Some of these results are doubtful; see the notes after them.", "structure": {"cell": {"a": 4.578, "b": 4.458, "c": 8.464, "beta": 92.25}, "sites": [["Ba", "2e", 0.2381, 0.25, 0.3301], ["Sb", "2e", 0.7118, 0.25, 0.0064], ["F", "2e", 0.7507, 0.25, 0.4998]], "relaxed_in": "r²SCAN+rVV10", "starting_structure": "a calculated one from the Alexandria database"}, "values": {"sites": {"Ba": {"Vzz_1e21_V_per_m2": -1.27, "asymmetry": 0.05, "isotope": "137Ba", "quadrupole_coupling_size_MHz": 7.25, "highest_NQR_line_MHz": 3.63}, "Sb": {"Vzz_1e21_V_per_m2": -50.8, "asymmetry": 0.18, "Vzz_axis": "along c", "isotope": "121Sb", "quadrupole_coupling_size_MHz": 668, "highest_NQR_line_MHz": 199}, "F": {"Vzz_1e21_V_per_m2": 0.14, "asymmetry": 0.06}}}, "ground_state": {"method": "r²SCAN+rVV10", "program": "our DFT code", "energy_above_hull_meV_per_atom": 70, "magnetic_order": "none"}, "repeats": [{"of": "a calculation of field gradients", "report": ["Electric field gradients at Sb, by VASP in r²SCAN+rVV10, for the crystal at rest. Vzz is the tensor's principal value of largest size, in 10²¹ V/m², and η its asymmetry. C_Q is the size of eQVzz/h, for ¹²¹Sb, which has spin 5/2 and Q = −543 mb. Every atom is held where it was in our DFT code's calculation of the field gradients.", "Sb: Vzz = −49.9 along c and η = 0.18, so ¹²¹Sb has C_Q = 656 MHz and its highest NQR line at 195 MHz.", "Vzz at other sites: Ba −1.18, F +0.14.", "Spin–orbit coupling is left out, which can move the gradients at and beside Sb.", "In our tests in r²SCAN, gradients of over 10²¹ V/m² differed between the two codes by 2.5% in the median, and by 14% or more at one site in ten.", "The number of sites follows from the structure, which the repeat holds, so it isn't checked."]}], "notes_on_the_results": {"notes": ["By Löwdin's projections, Sb's p orbital along the axis of Vzz holds 1.53 electrons, and the two across it 0.98 each on average. These counts move charge from anions to cations, so they compare only between sites with like neighbours, and to about 0.03 electron. In our tests such counts followed large changes of a gradient, but not always those of about 10%.", "At Ba and F, a coarser mesh of k-points may change the gradient by up to a quarter, or by 0.04 × 10²¹ V/m² where it is small.", "The remaining notes are on the crystal's structure and ground state.", "The ground state's bands, in r²SCAN+rVV10, touch or overlap only slightly, and that functional can close a real gap."]}, "run_times": {"this_property": ["Our DFT code, r²SCAN+rVV10 single point with electric field gradients, 2 runs (6 atoms): 18 s (1,120 k-points) and 30 s (2,268 k-points) on 16 vCPUs (Intel Xeon).", "Our DFT code, r²SCAN+rVV10 single point (6 atoms, 504 k-points): 12 s on 16 vCPUs (Intel Xeon).", "Together these used 16 vCPU-minutes."]}}